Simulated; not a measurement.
{"material": "amorphous B₀.₈Ge₀.₂O₁.₆ on 4H-SiC", "family": "amorphous insulators on GaN and silicon carbide", "design": {"channel": "4H-SiC", "host": "B", "guest": "Ge", "share": 0.2, "nitrogen": 0}, "what": "one periodic stack of amorphous B₀.₈Ge₀.₂O₁.₆ and 4H-SiC(0001), with two interfaces", "formula": "B36C120Ge9H24O84Si120", "method": "Quenched from the melt with the learned potential PET-MAD, and partly relaxed in r²SCAN with the channel's inner planes held. The barriers use this stack's line-up, HSE06 edges for the channel, and dielectric-dependent PBE0 edges for the vibrating glass. The channel is two mirrored halves, whose backs are capped with hydrogen and face each other across a gap.", "check_against_measurements": {"summary": "Barriers for holes were compared with 18 photoemission values from three groups, mostly of simple oxides on GaN. A change of insulator within one group's values was 0.63 eV off, against 1.03 eV for predicting no change, but among the metal oxides alone it was hardly better than predicting no change. Barriers for electrons failed the same check (1.6 eV off, no better than no change), and oxynitrides, the interface's own dipole and the other properties are unchecked.", "properties": {"barrier for holes": {"bar": "missed, with an error in a change of 0.63 eV, where 0.5 was allowed and predicting no change gives 1.03", "least_change_taken_as_resolved": "0.65 eV"}}, "failed": {"barrier for electrons": "an error in a change of 1.63 eV, against a bar of 0.50 and 1.60 for predicting no change"}}, "known_limit": "Against 12 measured cases on GaN and SiC, ten of this method's conduction edges were within about 0.8 eV, as often high as low. MgO's was about 3 eV too low, and that of an oxide of Al and Ti 1.5 eV too high. So a change in the barrier for electrons between insulators was no better than predicting none.", "caveats": ["By our own rule, a cell is partly crystallised if its cations' strongest Bragg peak is over half a perfect crystal's. Glassy ones have 0.15 to 0.4 of it, and some lie between.", "The hybrid's gaps of these glasses can miss those of real films by about 2 eV either way. Silica's is 9.9 eV against a measured 8.9 (Afanas'ev and Stesmans, 2000), and MgO's barriers on GaN are 2.3 eV for holes and 0.1 for electrons, against a measured 1.2 and 2.8 (Supardan and colleagues, 2019)."], "quench_ps": 14.1, "partly_crystallised": false, "strongest_bragg_peak_of_the_cations": 0.208, "barriers_ev": {"electrons": 2.638, "holes": 3.672}, "r2scan_gap_at_one_k_point_ev": 3.112, "largest_force_left_ev_angstrom": 0.335, "structure_from_learned_potential": {"lattice_angstrom": [[9.228, 5.328, 0.0], [-9.228, 5.328, 0.0], [0.0, 0.0, 46.384]], "sites_fractional": [["Si", 0.006, 0.5016, 0.5887], ["Si", 0.1632, 0.8296, 0.5907], ["Si", 0.9979, 0.001, 0.5902], ["Si", 0.1636, 0.3295, 0.5906], ["Si", 0.3304, 0.6658, 0.5903], ["Si", 0.3332, 0.1672, 0.591], ["Si", 0.4993, 0.4973, 0.5917], ["Si", 0.6663, 0.8328, 0.5919], ["Si", 0.5073, 0.0058, 0.5924], ["Si", 0.6641, 0.3347, 0.5908], ["Si", 0.8345, 0.67, 0.5911], ["Si", 0.8291, 0.1674, 0.59], ["C", 0.1683, 0.6687, 0.5754], ["C", 0.3344, 0.9988, 0.5794], ["C", 0.1666, 0.1654, 0.5771], ["C", 0.3328, 0.4988, 0.5781], ["C", 0.5, 0.8343, 0.5787], ["C", 0.4988, 0.3331, 0.5766], ["C", 0.6656, 0.6658, 0.5782], ["C", 0.8307, 0.0002, 0.5774], ["C", 0.6658, 0.1701, 0.5764], ["C", 0.8348, 0.5012, 0.5784], ["C", 0.9998, 0.8348, 0.577], ["C", 0.9986, 0.331, 0.5767], ["Si", 0.1672, 0.6674, 0.5357], ["Si", 0.3338, 0.9997, 0.5373], ["Si", 0.1668, 0.1665, 0.5365], ["Si", 0.3333, 0.4996, 0.5369], ["Si", 0.5, 0.8338, 0.5372], ["Si", 0.4997, 0.3333, 0.5364], ["Si", 0.6663, 0.6665, 0.537], ["Si", 0.8325, 0.9997, 0.5366], ["Si", 0.6662, 0.1673, 0.5363], ["Si", 0.8333, 0.5001, 0.5369], ["Si", 0.9999, 0.8335, 0.5365], ["Si", 0.9996, 0.3326, 0.5362], ["C", 0.1667, 0.5, 0.5231], ["C", 0.3333, 0.8333, 0.5231], ["C", 0.1667, 1.0, 0.5231], ["C", 0.3333, 0.3333, 0.5231], ["C", 0.5, 0.6667, 0.5231], ["C", 0.5, 0.1667, 0.5231], ["C", 0.6667, 0.5, 0.5231], ["C", 0.8333, 0.8333, 0.5231], ["C", 0.6667, 1.0, 0.5231], ["C", 0.8333, 0.3333, 0.5231], ["C", 0.0, 0.6667, 0.5231], ["C", 0.0, 0.1667, 0.5231], ["Si", 0.1667, 0.5, 0.4822], ["Si", 0.3333, 0.8333, 0.4822], ["Si", 0.1667, 1.0, 0.4822], ["Si", 0.3333, 0.3333, 0.4822], ["Si", 0.5, 0.6667, 0.4822], ["Si", 0.5, 0.1667, 0.4822], ["Si", 0.6667, 0.5, 0.4822], ["Si", 0.8333, 0.8333, 0.4822], ["Si", 0.6667, 1.0, 0.4822], ["Si", 0.8333, 0.3333, 0.4822], ["Si", 0.0, 0.6667, 0.4822], ["Si", 0.0, 0.1667, 0.4822], ["C", 0.1667, 0.6667, 0.4687], ["C", 0.3333, 0.0, 0.4687], ["C", 0.1667, 0.1667, 0.4687], ["C", 0.3333, 0.5, 0.4687], ["C", 0.5, 0.8333, 0.4687], ["C", 0.5, 0.3333, 0.4687], ["C", 0.6667, 0.6667, 0.4687], ["C", 0.8333, 0.0, 0.4687], ["C", 0.6667, 0.1667, 0.4687], ["C", 0.8333, 0.5, 0.4687], ["C", 0.0, 0.8333, 0.4687], ["C", 0.0, 0.3333, 0.4687], ["Si", 0.1667, 0.6667, 0.428], ["Si", 0.3333, 0.0, 0.428], ["Si", 0.1667, 0.1667, 0.428], ["Si", 0.3333, 0.5, 0.428], ["Si", 0.5, 0.8333, 0.428], ["Si", 0.5, 0.3333, 0.428], ["Si", 0.6667, 0.6667, 0.428], ["Si", 0.8333, 0.0, 0.428], ["Si", 0.6667, 0.1667, 0.428], ["Si", 0.8333, 0.5, 0.428], ["Si", 0.0, 0.8333, 0.428], ["Si", 0.0, 0.3333, 0.428], ["C", 1.0, 0.5, 0.4145], ["C", 0.1667, 0.8333, 0.4145], ["C", 0.0, 0.0, 0.4145], ["C", 0.1667, 0.3333, 0.4145], ["C", 0.3333, 0.6667, 0.4145], ["C", 0.3333, 0.1667, 0.4145], ["C", 0.5, 0.5, 0.4145], ["C", 0.6667, 0.8333, 0.4145], ["C", 0.5, 1.0, 0.4145], ["C", 0.6667, 0.3333, 0.4145], ["C", 0.8333, 0.6667, 0.4145], ["C", 0.8333, 0.1667, 0.4145], ["Si", 1.0, 0.5, 0.3737], ["Si", 0.1667, 0.8333, 0.3737], ["Si", 0.0, 0.0, 0.3737], ["Si", 0.1667, 0.3333, 0.3737], ["Si", 0.3333, 0.6667, 0.3737], ["Si", 0.3333, 0.1667, 0.3737], ["Si", 0.5, 0.5, 0.3737], ["Si", 0.6667, 0.8333, 0.3737], ["Si", 0.5, 1.0, 0.3737], ["Si", 0.6667, 0.3333, 0.3737], ["Si", 0.8333, 0.6667, 0.3737], ["Si", 0.8333, 0.1667, 0.3737], ["C", 0.1667, 0.6667, 0.3601], ["C", 0.3333, 0.0, 0.3601], ["C", 0.1667, 0.1667, 0.3601], ["C", 0.3333, 0.5, 0.3601], ["C", 0.5, 0.8333, 0.3601], ["C", 0.5, 0.3333, 0.3601], ["C", 0.6667, 0.6667, 0.3601], ["C", 0.8333, 0.0, 0.3601], ["C", 0.6667, 0.1667, 0.3601], ["C", 0.8333, 0.5, 0.3601], ["C", 0.0, 0.8333, 0.3601], ["C", 0.0, 0.3333, 0.3601], ["H", 0.1667, 0.6667, 0.337], ["H", 0.3333, 0.0, 0.337], ["H", 0.1667, 0.1667, 0.337], ["H", 0.3333, 0.5, 0.337], ["H", 0.5, 0.8333, 0.337], ["H", 0.5, 0.3333, 0.337], ["H", 0.6667, 0.6667, 0.337], ["H", 0.8333, 0.0, 0.337], ["H", 0.6667, 0.1667, 0.337], ["H", 0.8333, 0.5, 0.337], ["H", 0.0, 0.8333, 0.337], ["H", 0.0, 0.3333, 0.337], ["Si", 0.0028, 0.5081, 1.0], ["Si", 0.1656, 0.8308, 0.9998], ["Si", 0.9953, 0.0025, 0.9993], ["Si", 0.1678, 0.334, 0.9997], ["Si", 0.3309, 0.664, 0.9994], ["Si", 0.3328, 0.1675, 0.0005], ["Si", 0.5028, 0.5019, 0.0009], ["Si", 0.6622, 0.834, 0.0012], ["Si", 0.5029, 0.0025, 0.0006], ["Si", 0.6685, 0.3366, 0.0005], ["Si", 0.8343, 0.6718, 0.998], ["Si", 0.8334, 0.1699, 0.0015], ["C", 0.1689, 0.6684, 0.0144], ["C", 0.333, 1.0, 0.0126], ["C", 0.1646, 0.1665, 0.0132], ["C", 0.334, 0.5001, 0.0133], ["C", 0.4959, 0.8323, 0.0138], ["C", 0.5001, 0.334, 0.0138], ["C", 0.6686, 0.6698, 0.0133], ["C", 0.8306, 0.0008, 0.0142], ["C", 0.6672, 0.1699, 0.0143], ["C", 0.8342, 0.5053, 0.013], ["C", 0.0001, 0.8367, 0.0123], ["C", 0.002, 0.3384, 0.0129], ["Si", 0.1673, 0.667, 0.0545], ["Si", 0.333, 0.9996, 0.054], ["Si", 0.166, 0.1665, 0.0541], ["Si", 0.3332, 0.5, 0.0542], ["Si", 0.4988, 0.8328, 0.0544], ["Si", 0.5, 0.3333, 0.0544], ["Si", 0.6676, 0.6673, 0.0542], ["Si", 0.8329, 0.9999, 0.0546], ["Si", 0.6667, 0.1673, 0.0546], ["Si", 0.8337, 0.5015, 0.0539], ["Si", 0.9997, 0.8338, 0.0537], ["Si", 0.0007, 0.3347, 0.0541], ["C", 0.1667, 0.5, 0.0677], ["C", 0.3333, 0.8333, 0.0677], ["C", 0.1667, 1.0, 0.0677], ["C", 0.3333, 0.3333, 0.0677], ["C", 0.5, 0.6667, 0.0677], ["C", 0.5, 0.1667, 0.0677], ["C", 0.6667, 0.5, 0.0677], ["C", 0.8333, 0.8333, 0.0677], ["C", 0.6667, 1.0, 0.0677], ["C", 0.8333, 0.3333, 0.0677], ["C", 0.0, 0.6667, 0.0677], ["C", 0.0, 0.1667, 0.0677], ["Si", 0.1667, 0.5, 0.1086], ["Si", 0.3333, 0.8333, 0.1086], ["Si", 0.1667, 1.0, 0.1086], ["Si", 0.3333, 0.3333, 0.1086], ["Si", 0.5, 0.6667, 0.1086], ["Si", 0.5, 0.1667, 0.1086], ["Si", 0.6667, 0.5, 0.1086], ["Si", 0.8333, 0.8333, 0.1086], ["Si", 0.6667, 1.0, 0.1086], ["Si", 0.8333, 0.3333, 0.1086], ["Si", 0.0, 0.6667, 0.1086], ["Si", 0.0, 0.1667, 0.1086], ["C", 0.1667, 0.6667, 0.1222], ["C", 0.3333, 0.0, 0.1222], ["C", 0.1667, 0.1667, 0.1222], ["C", 0.3333, 0.5, 0.1222], ["C", 0.5, 0.8333, 0.1222], ["C", 0.5, 0.3333, 0.1222], ["C", 0.6667, 0.6667, 0.1222], ["C", 0.8333, 0.0, 0.1222], ["C", 0.6667, 0.1667, 0.1222], ["C", 0.8333, 0.5, 0.1222], ["C", 0.0, 0.8333, 0.1222], ["C", 0.0, 0.3333, 0.1222], ["Si", 0.1667, 0.6667, 0.1629], ["Si", 0.3333, 0.0, 0.1629], ["Si", 0.1667, 0.1667, 0.1629], ["Si", 0.3333, 0.5, 0.1629], ["Si", 0.5, 0.8333, 0.1629], ["Si", 0.5, 0.3333, 0.1629], ["Si", 0.6667, 0.6667, 0.1629], ["Si", 0.8333, 0.0, 0.1629], ["Si", 0.6667, 0.1667, 0.1629], ["Si", 0.8333, 0.5, 0.1629], ["Si", 0.0, 0.8333, 0.1629], ["Si", 0.0, 0.3333, 0.1629], ["C", 1.0, 0.5, 0.1763], ["C", 0.1667, 0.8333, 0.1763], ["C", 0.0, 0.0, 0.1763], ["C", 0.1667, 0.3333, 0.1763], ["C", 0.3333, 0.6667, 0.1763], ["C", 0.3333, 0.1667, 0.1763], ["C", 0.5, 0.5, 0.1763], ["C", 0.6667, 0.8333, 0.1763], ["C", 0.5, 1.0, 0.1763], ["C", 0.6667, 0.3333, 0.1763], ["C", 0.8333, 0.6667, 0.1763], ["C", 0.8333, 0.1667, 0.1763], ["Si", 1.0, 0.5, 0.2171], ["Si", 0.1667, 0.8333, 0.2171], ["Si", 0.0, 0.0, 0.2171], ["Si", 0.1667, 0.3333, 0.2171], ["Si", 0.3333, 0.6667, 0.2171], ["Si", 0.3333, 0.1667, 0.2171], ["Si", 0.5, 0.5, 0.2171], ["Si", 0.6667, 0.8333, 0.2171], ["Si", 0.5, 1.0, 0.2171], ["Si", 0.6667, 0.3333, 0.2171], ["Si", 0.8333, 0.6667, 0.2171], ["Si", 0.8333, 0.1667, 0.2171], ["C", 0.1667, 0.6667, 0.2307], ["C", 0.3333, 0.0, 0.2307], ["C", 0.1667, 0.1667, 0.2307], ["C", 0.3333, 0.5, 0.2307], ["C", 0.5, 0.8333, 0.2307], ["C", 0.5, 0.3333, 0.2307], ["C", 0.6667, 0.6667, 0.2307], ["C", 0.8333, 0.0, 0.2307], ["C", 0.6667, 0.1667, 0.2307], ["C", 0.8333, 0.5, 0.2307], ["C", 0.0, 0.8333, 0.2307], ["C", 0.0, 0.3333, 0.2307], ["H", 0.1667, 0.6667, 0.2538], ["H", 0.3333, 0.0, 0.2538], ["H", 0.1667, 0.1667, 0.2538], ["H", 0.3333, 0.5, 0.2538], ["H", 0.5, 0.8333, 0.2538], ["H", 0.5, 0.3333, 0.2538], ["H", 0.6667, 0.6667, 0.2538], ["H", 0.8333, 0.0, 0.2538], ["H", 0.6667, 0.1667, 0.2538], ["H", 0.8333, 0.5, 0.2538], ["H", 0.0, 0.8333, 0.2538], ["H", 0.0, 0.3333, 0.2538], ["O", 0.3063, 0.3307, 0.7663], ["O", 0.5862, 0.8382, 0.6745], ["B", 0.1735, 0.5855, 0.6381], ["O", 0.9499, 0.2125, 0.7972], ["B", 0.8093, 0.6982, 0.9341], ["B", 0.3966, 0.2627, 0.8563], ["O", 0.979, 0.0097, 0.9639], ["O", 0.3885, 0.3471, 0.8349], ["O", 0.1094, 0.8266, 0.7142], ["O", 0.8091, 0.2459, 0.7143], ["B", 0.808, 0.254, 0.6852], ["B", 0.4776, 0.733, 0.6901], ["O", 0.1463, 0.8078, 0.6258], ["B", 0.1334, 0.0769, 0.8634], ["Ge", 0.1804, 0.9295, 0.7932], ["O", 0.5052, 0.2937, 0.9287], ["B", 0.371, 0.8362, 0.8023], ["Ge", 0.9006, 0.0907, 0.9422], ["O", 0.2699, 0.3913, 0.6677], ["B", 0.5436, 0.5736, 0.9402], ["Ge", 0.6194, 0.238, 0.8868], ["Ge", 0.4932, 0.3265, 0.6432], ["B", 0.3361, 0.4625, 0.6923], ["O", 0.7399, 0.1794, 0.7718], ["O", 0.5159, 0.5022, 0.9661], ["Ge", 0.97, 0.187, 0.8339], ["O", 0.3534, 0.853, 0.876], ["O", 0.8305, 0.9545, 0.6648], ["O", 0.049, 0.8871, 0.6707], ["B", 0.4345, 0.9229, 0.8996], ["B", 0.1571, 0.285, 0.6533], ["O", 0.1535, 0.8039, 0.9649], ["O", 0.9238, 0.415, 0.7866], ["Ge", 0.5905, 0.9263, 0.9431], ["O", 0.5323, 0.3101, 0.8674], ["O", 0.0902, 0.6722, 0.9214], ["O", 0.3067, 0.6521, 0.6256], ["B", 0.9446, 0.7688, 0.8346], ["O", 0.2099, 0.5383, 0.9174], ["O", 0.3535, 0.9551, 0.8], ["O", 0.0751, 0.1095, 0.8404], ["B", 0.3738, 0.247, 0.9408], ["O", 0.6484, 0.3321, 0.6266], ["B", 0.6927, 0.8679, 0.6551], ["O", 0.6689, 0.6209, 0.9253], ["O", 0.0616, 0.1573, 0.6657], ["O", 0.072, 0.5536, 0.8779], ["O", 0.3733, 0.7847, 0.829], ["O", 0.3842, 0.7661, 0.7791], ["O", 0.5453, 0.2192, 0.7308], ["O", 0.5776, 0.9693, 0.73], ["O", 0.5129, 0.0677, 0.904], ["O", 0.0835, 0.8642, 0.8256], ["O", 0.9907, 0.0002, 0.6249], ["B", 0.6957, 0.0983, 0.851], ["B", 0.0572, 0.4983, 0.7995], ["B", 0.9557, 0.837, 0.8874], ["O", 0.5015, 0.4818, 0.6272], ["Ge", 0.9913, 0.737, 0.6487], ["O", 0.681, 0.3429, 0.9658], ["B", 0.4338, 0.8795, 0.725], ["O", 0.0173, 0.5399, 0.9651], ["B", 0.6797, 0.1239, 0.6402], ["O", 0.2946, 0.0245, 0.6857], ["O", 0.5503, 0.0133, 0.847], ["O", 0.3413, 0.1802, 0.6265], ["O", 0.7448, 0.2309, 0.8636], ["O", 0.5838, 0.6047, 0.8287], ["B", 0.5152, 0.4547, 0.8241], ["O", 0.041, 0.2182, 0.9215], ["O", 0.1707, 0.3314, 0.9646], ["B", 0.6402, 0.3258, 0.938], ["O", 0.5454, 0.0339, 0.6274], ["O", 0.1444, 0.3148, 0.625], ["O", 0.2806, 0.1412, 0.8668], ["O", 0.2822, 0.2764, 0.9259], ["B", 0.1222, 0.5841, 0.9052], ["O", 0.5203, 0.0089, 0.9655], ["B", 0.3257, 0.4332, 0.7465], ["O", 0.0496, 0.3446, 0.8548], ["B", 0.187, 0.8462, 0.7387], ["O", 0.1766, 0.5303, 0.7836], ["O", 0.3331, 0.1677, 0.9656], ["O", 0.2642, 0.1381, 0.7337], ["Ge", 0.3998, 0.175, 0.7077], ["O", 0.9323, 0.5851, 0.6711], ["O", 0.843, 0.6852, 0.9627], ["B", 0.6987, 0.5928, 0.8167], ["O", 0.4857, 0.3146, 0.6807], ["O", 0.9114, 0.7886, 0.9152], ["O", 0.0413, 0.516, 0.6232], ["O", 0.3344, 0.9079, 0.7377], ["O", 0.6467, 0.829, 0.9658], ["O", 0.6614, 0.8276, 0.6268], ["B", 0.323, 0.5979, 0.9365], ["O", 0.7455, 0.9996, 0.9207], ["B", 0.0621, 0.4785, 0.8533], ["B", 0.9614, 0.0348, 0.6517], ["O", 0.3906, 0.7632, 0.7074], ["O", 0.8072, 0.1649, 0.6252], ["O", 0.2921, 0.3945, 0.7183], ["O", 0.8411, 0.6897, 0.8145], ["Ge", 0.6637, 0.1531, 0.7377], ["O", 0.8308, 0.1675, 0.9665], ["O", 0.6893, 0.159, 0.6689], ["O", 0.4447, 0.8337, 0.9197], ["O", 0.9084, 0.749, 0.8635], ["B", 0.2595, 0.1877, 0.7608], ["O", 0.064, 0.5422, 0.8275], ["O", 0.7311, 0.3393, 0.916], ["O", 0.3216, 0.6515, 0.964], ["O", 0.3783, 0.5724, 0.7555], ["O", 0.1534, 0.5816, 0.667], ["O", 0.4546, 0.5961, 0.6891], ["B", 0.0873, 0.672, 0.9507], ["O", 0.9336, 0.362, 0.6736], ["O", 0.1115, 0.8083, 0.7641], ["O", 0.8406, 0.6826, 0.6264], ["O", 0.4393, 0.5886, 0.9273], ["O", 0.7908, 0.0561, 0.8429], ["O", 0.0523, 0.9814, 0.8848], ["B", 0.8704, 0.2693, 0.7846], ["B", 0.3138, 0.6213, 0.774], ["B", 0.1662, 0.2781, 0.9373], ["O", 0.2008, 0.0967, 0.7839], ["B", 0.426, 0.8836, 0.8505], ["O", 0.6253, 0.4459, 0.8092], ["B", 0.1549, 0.9156, 0.6909], ["B", 0.0025, 0.5071, 0.6712]]}, "structure_after_r2scan": {"lattice_angstrom": [[9.228, 5.328, 0.0], [-9.228, 5.328, 0.0], [0.0, 0.0, 46.384]], "sites_fractional": [["Si", 0.0058, 0.5016, 0.5891], ["Si", 0.1632, 0.83, 0.5911], ["Si", 0.9977, 0.0007, 0.5905], ["Si", 0.1658, 0.3308, 0.5916], ["Si", 0.3298, 0.6655, 0.5905], ["Si", 0.3337, 0.1673, 0.591], ["Si", 0.5, 0.5, 0.5906], ["Si", 0.666, 0.8322, 0.5915], ["Si", 0.5074, 0.005, 0.5923], ["Si", 0.6654, 0.3352, 0.5905], ["Si", 0.8356, 0.6706, 0.5915], ["Si", 0.8297, 0.1671, 0.59], ["C", 0.1678, 0.6691, 0.5757], ["C", 0.3346, 0.9989, 0.5796], ["C", 0.1666, 0.1659, 0.5776], ["C", 0.3326, 0.4994, 0.5778], ["C", 0.4995, 0.8338, 0.5786], ["C", 0.4995, 0.3337, 0.5766], ["C", 0.6674, 0.6669, 0.5779], ["C", 0.8311, 0.0001, 0.5774], ["C", 0.6665, 0.1702, 0.5765], ["C", 0.8354, 0.5018, 0.5785], ["C", 0.0003, 0.8354, 0.5772], ["C", 0.9998, 0.3312, 0.5773], ["Si", 0.1671, 0.6675, 0.536], ["Si", 0.3337, 0.9995, 0.5374], ["Si", 0.1668, 0.1667, 0.5368], ["Si", 0.333, 0.4996, 0.5369], ["Si", 0.4997, 0.8335, 0.5372], ["Si", 0.4997, 0.3332, 0.5364], ["Si", 0.6669, 0.6668, 0.5369], ["Si", 0.8327, 0.9998, 0.5367], ["Si", 0.6663, 0.1673, 0.5363], ["Si", 0.8335, 0.5003, 0.5369], ["Si", 0.0, 0.8336, 0.5366], ["Si", 1.0, 0.3325, 0.5366], ["C", 0.1667, 0.5, 0.5231], ["C", 0.3333, 0.8333, 0.5231], ["C", 0.1667, 1.0, 0.5231], ["C", 0.3333, 0.3333, 0.5231], ["C", 0.5, 0.6667, 0.5231], ["C", 0.5, 0.1667, 0.5231], ["C", 0.6667, 0.5, 0.5231], ["C", 0.8333, 0.8333, 0.5231], ["C", 0.6667, 1.0, 0.5231], ["C", 0.8333, 0.3333, 0.5231], ["C", 0.0, 0.6667, 0.5231], ["C", 0.0, 0.1667, 0.5231], ["Si", 0.1667, 0.5, 0.4822], ["Si", 0.3333, 0.8333, 0.4822], ["Si", 0.1667, 1.0, 0.4822], ["Si", 0.3333, 0.3333, 0.4822], ["Si", 0.5, 0.6667, 0.4822], ["Si", 0.5, 0.1667, 0.4822], ["Si", 0.6667, 0.5, 0.4822], ["Si", 0.8333, 0.8333, 0.4822], ["Si", 0.6667, 1.0, 0.4822], ["Si", 0.8333, 0.3333, 0.4822], ["Si", 0.0, 0.6667, 0.4822], ["Si", 0.0, 0.1667, 0.4822], ["C", 0.1667, 0.6667, 0.4687], ["C", 0.3333, 0.0, 0.4687], ["C", 0.1667, 0.1667, 0.4687], ["C", 0.3333, 0.5, 0.4687], ["C", 0.5, 0.8333, 0.4687], ["C", 0.5, 0.3333, 0.4687], ["C", 0.6667, 0.6667, 0.4687], ["C", 0.8333, 0.0, 0.4687], ["C", 0.6667, 0.1667, 0.4687], ["C", 0.8333, 0.5, 0.4687], ["C", 0.0, 0.8333, 0.4687], ["C", 0.0, 0.3333, 0.4687], ["Si", 0.1667, 0.6667, 0.428], ["Si", 0.3333, 0.0, 0.428], ["Si", 0.1667, 0.1667, 0.428], ["Si", 0.3333, 0.5, 0.428], ["Si", 0.5, 0.8333, 0.428], ["Si", 0.5, 0.3333, 0.428], ["Si", 0.6667, 0.6667, 0.428], ["Si", 0.8333, 0.0, 0.428], ["Si", 0.6667, 0.1667, 0.428], ["Si", 0.8333, 0.5, 0.428], ["Si", 0.0, 0.8333, 0.428], ["Si", 0.0, 0.3333, 0.428], ["C", 1.0, 0.5, 0.4145], ["C", 0.1667, 0.8333, 0.4145], ["C", 0.0, 0.0, 0.4145], ["C", 0.1667, 0.3333, 0.4145], ["C", 0.3333, 0.6667, 0.4145], ["C", 0.3333, 0.1667, 0.4145], ["C", 0.5, 0.5, 0.4145], ["C", 0.6667, 0.8333, 0.4145], ["C", 0.5, 1.0, 0.4145], ["C", 0.6667, 0.3333, 0.4145], ["C", 0.8333, 0.6667, 0.4145], ["C", 0.8333, 0.1667, 0.4145], ["Si", 1.0, 0.5, 0.3737], ["Si", 0.1667, 0.8333, 0.3737], ["Si", 0.0, 0.0, 0.3737], ["Si", 0.1667, 0.3333, 0.3737], ["Si", 0.3333, 0.6667, 0.3737], ["Si", 0.3333, 0.1667, 0.3737], ["Si", 0.5, 0.5, 0.3737], ["Si", 0.6667, 0.8333, 0.3737], ["Si", 0.5, 1.0, 0.3737], ["Si", 0.6667, 0.3333, 0.3737], ["Si", 0.8333, 0.6667, 0.3737], ["Si", 0.8333, 0.1667, 0.3737], ["C", 0.1667, 0.6667, 0.3601], ["C", 0.3333, 0.0, 0.3601], ["C", 0.1667, 0.1667, 0.3601], ["C", 0.3333, 0.5, 0.3601], ["C", 0.5, 0.8333, 0.3601], ["C", 0.5, 0.3333, 0.3601], ["C", 0.6667, 0.6667, 0.3601], ["C", 0.8333, 0.0, 0.3601], ["C", 0.6667, 0.1667, 0.3601], ["C", 0.8333, 0.5, 0.3601], ["C", 0.0, 0.8333, 0.3601], ["C", 0.0, 0.3333, 0.3601], ["H", 0.1667, 0.6667, 0.337], ["H", 0.3333, 0.0, 0.337], ["H", 0.1667, 0.1667, 0.337], ["H", 0.3333, 0.5, 0.337], ["H", 0.5, 0.8333, 0.337], ["H", 0.5, 0.3333, 0.337], ["H", 0.6667, 0.6667, 0.337], ["H", 0.8333, 0.0, 0.337], ["H", 0.6667, 0.1667, 0.337], ["H", 0.8333, 0.5, 0.337], ["H", 0.0, 0.8333, 0.337], ["H", 0.0, 0.3333, 0.337], ["Si", 0.0012, 0.5053, 1.0], ["Si", 0.1642, 0.8286, 0.9997], ["Si", 0.9939, 0.0003, 0.9993], ["Si", 0.1668, 0.3319, 0.9996], ["Si", 0.3297, 0.6615, 0.9994], ["Si", 0.3319, 0.1655, 0.0002], ["Si", 0.5022, 0.4992, 0.0007], ["Si", 0.661, 0.8314, 0.0013], ["Si", 0.5014, 0.0002, 0.0003], ["Si", 0.6668, 0.3331, 0.9996], ["Si", 0.8327, 0.6692, 0.9986], ["Si", 0.8322, 0.1678, 0.0014], ["C", 0.1679, 0.6663, 0.0143], ["C", 0.332, 0.9981, 0.0124], ["C", 0.164, 0.1647, 0.0131], ["C", 0.3335, 0.498, 0.0131], ["C", 0.4949, 0.8306, 0.0137], ["C", 0.4996, 0.3317, 0.0135], ["C", 0.6671, 0.6676, 0.0135], ["C", 0.8293, 0.9988, 0.0142], ["C", 0.6659, 0.1677, 0.0139], ["C", 0.8321, 0.5017, 0.0127], ["C", 0.9994, 0.835, 0.0124], ["C", 0.0012, 0.3363, 0.0128], ["Si", 0.1672, 0.6666, 0.0544], ["Si", 0.3328, 0.9992, 0.0538], ["Si", 0.1659, 0.1661, 0.054], ["Si", 0.3331, 0.4996, 0.054], ["Si", 0.4984, 0.8325, 0.0543], ["Si", 0.5, 0.3329, 0.0542], ["Si", 0.6672, 0.6669, 0.0542], ["Si", 0.8326, 0.9995, 0.0545], ["Si", 0.6664, 0.1669, 0.0544], ["Si", 0.833, 0.5005, 0.0538], ["Si", 0.9998, 0.8337, 0.0537], ["Si", 0.0006, 0.3344, 0.054], ["C", 0.1667, 0.5, 0.0677], ["C", 0.3333, 0.8333, 0.0677], ["C", 0.1667, 1.0, 0.0677], ["C", 0.3333, 0.3333, 0.0677], ["C", 0.5, 0.6667, 0.0677], ["C", 0.5, 0.1667, 0.0677], ["C", 0.6667, 0.5, 0.0677], ["C", 0.8333, 0.8333, 0.0677], ["C", 0.6667, 1.0, 0.0677], ["C", 0.8333, 0.3333, 0.0677], ["C", 0.0, 0.6667, 0.0677], ["C", 0.0, 0.1667, 0.0677], ["Si", 0.1667, 0.5, 0.1086], ["Si", 0.3333, 0.8333, 0.1086], ["Si", 0.1667, 1.0, 0.1086], ["Si", 0.3333, 0.3333, 0.1086], ["Si", 0.5, 0.6667, 0.1086], ["Si", 0.5, 0.1667, 0.1086], ["Si", 0.6667, 0.5, 0.1086], ["Si", 0.8333, 0.8333, 0.1086], ["Si", 0.6667, 1.0, 0.1086], ["Si", 0.8333, 0.3333, 0.1086], ["Si", 0.0, 0.6667, 0.1086], ["Si", 0.0, 0.1667, 0.1086], ["C", 0.1667, 0.6667, 0.1222], ["C", 0.3333, 0.0, 0.1222], ["C", 0.1667, 0.1667, 0.1222], ["C", 0.3333, 0.5, 0.1222], ["C", 0.5, 0.8333, 0.1222], ["C", 0.5, 0.3333, 0.1222], ["C", 0.6667, 0.6667, 0.1222], ["C", 0.8333, 0.0, 0.1222], ["C", 0.6667, 0.1667, 0.1222], ["C", 0.8333, 0.5, 0.1222], ["C", 0.0, 0.8333, 0.1222], ["C", 0.0, 0.3333, 0.1222], ["Si", 0.1667, 0.6667, 0.1629], ["Si", 0.3333, 0.0, 0.1629], ["Si", 0.1667, 0.1667, 0.1629], ["Si", 0.3333, 0.5, 0.1629], ["Si", 0.5, 0.8333, 0.1629], ["Si", 0.5, 0.3333, 0.1629], ["Si", 0.6667, 0.6667, 0.1629], ["Si", 0.8333, 0.0, 0.1629], ["Si", 0.6667, 0.1667, 0.1629], ["Si", 0.8333, 0.5, 0.1629], ["Si", 0.0, 0.8333, 0.1629], ["Si", 0.0, 0.3333, 0.1629], ["C", 1.0, 0.5, 0.1763], ["C", 0.1667, 0.8333, 0.1763], ["C", 0.0, 0.0, 0.1763], ["C", 0.1667, 0.3333, 0.1763], ["C", 0.3333, 0.6667, 0.1763], ["C", 0.3333, 0.1667, 0.1763], ["C", 0.5, 0.5, 0.1763], ["C", 0.6667, 0.8333, 0.1763], ["C", 0.5, 1.0, 0.1763], ["C", 0.6667, 0.3333, 0.1763], ["C", 0.8333, 0.6667, 0.1763], ["C", 0.8333, 0.1667, 0.1763], ["Si", 1.0, 0.5, 0.2171], ["Si", 0.1667, 0.8333, 0.2171], ["Si", 0.0, 0.0, 0.2171], ["Si", 0.1667, 0.3333, 0.2171], ["Si", 0.3333, 0.6667, 0.2171], ["Si", 0.3333, 0.1667, 0.2171], ["Si", 0.5, 0.5, 0.2171], ["Si", 0.6667, 0.8333, 0.2171], ["Si", 0.5, 1.0, 0.2171], ["Si", 0.6667, 0.3333, 0.2171], ["Si", 0.8333, 0.6667, 0.2171], ["Si", 0.8333, 0.1667, 0.2171], ["C", 0.1667, 0.6667, 0.2307], ["C", 0.3333, 0.0, 0.2307], ["C", 0.1667, 0.1667, 0.2307], ["C", 0.3333, 0.5, 0.2307], ["C", 0.5, 0.8333, 0.2307], ["C", 0.5, 0.3333, 0.2307], ["C", 0.6667, 0.6667, 0.2307], ["C", 0.8333, 0.0, 0.2307], ["C", 0.6667, 0.1667, 0.2307], ["C", 0.8333, 0.5, 0.2307], ["C", 0.0, 0.8333, 0.2307], ["C", 0.0, 0.3333, 0.2307], ["H", 0.1667, 0.6667, 0.2538], ["H", 0.3333, 0.0, 0.2538], ["H", 0.1667, 0.1667, 0.2538], ["H", 0.3333, 0.5, 0.2538], ["H", 0.5, 0.8333, 0.2538], ["H", 0.5, 0.3333, 0.2538], ["H", 0.6667, 0.6667, 0.2538], ["H", 0.8333, 0.0, 0.2538], ["H", 0.6667, 0.1667, 0.2538], ["H", 0.8333, 0.5, 0.2538], ["H", 0.0, 0.8333, 0.2538], ["H", 0.0, 0.3333, 0.2538], ["O", 0.2984, 0.2803, 0.775], ["O", 0.5789, 0.7977, 0.6745], ["B", 0.1714, 0.5819, 0.6384], ["O", 0.8835, 0.1411, 0.8037], ["B", 0.8091, 0.7003, 0.9355], ["B", 0.404, 0.2571, 0.8585], ["O", 0.9751, 0.0066, 0.964], ["O", 0.3954, 0.3609, 0.8426], ["O", 0.1037, 0.8378, 0.7193], ["O", 0.8037, 0.2164, 0.7153], ["B", 0.8055, 0.2433, 0.6865], ["B", 0.4872, 0.6901, 0.6925], ["O", 0.1462, 0.8099, 0.6264], ["B", 0.1417, 0.0746, 0.864], ["Ge", 0.1986, 0.8864, 0.8011], ["O", 0.5007, 0.2822, 0.9274], ["B", 0.3473, 0.7345, 0.8083], ["Ge", 0.8959, 0.0865, 0.9423], ["O", 0.267, 0.3752, 0.6732], ["B", 0.5438, 0.5683, 0.9403], ["Ge", 0.5949, 0.1854, 0.8858], ["Ge", 0.4982, 0.3357, 0.6413], ["B", 0.3987, 0.421, 0.6861], ["O", 0.7059, 0.1353, 0.7718], ["O", 0.5184, 0.4959, 0.966], ["Ge", 0.9542, 0.1537, 0.8387], ["O", 0.3292, 0.7954, 0.8758], ["O", 0.824, 0.9477, 0.6645], ["O", 0.0442, 0.8836, 0.6731], ["B", 0.4066, 0.8837, 0.8985], ["B", 0.1617, 0.284, 0.6549], ["O", 0.1518, 0.8003, 0.9647], ["O", 0.8647, 0.352, 0.7977], ["Ge", 0.5847, 0.9176, 0.9433], ["O", 0.5421, 0.2849, 0.8647], ["O", 0.0881, 0.666, 0.9214], ["O", 0.3043, 0.6508, 0.6256], ["B", 0.9533, 0.7454, 0.8405], ["O", 0.2075, 0.5315, 0.9176], ["O", 0.3465, 0.8628, 0.8077], ["O", 0.0943, 0.1166, 0.8404], ["B", 0.371, 0.2395, 0.9403], ["O", 0.6511, 0.3346, 0.6265], ["B", 0.6874, 0.852, 0.655], ["O", 0.6707, 0.6226, 0.9254], ["O", 0.0503, 0.1574, 0.6653], ["O", 0.058, 0.5335, 0.8789], ["O", 0.3719, 0.6894, 0.834], ["O", 0.3366, 0.6591, 0.7839], ["O", 0.5546, 0.2163, 0.7264], ["O", 0.5587, 0.9443, 0.7275], ["O", 0.4521, 0.0263, 0.9004], ["O", 0.0935, 0.8324, 0.8323], ["O", 0.9902, 0.9979, 0.6253], ["B", 0.6887, 0.0087, 0.86], ["B", 0.0092, 0.4441, 0.8025], ["B", 0.9601, 0.8374, 0.8902], ["O", 0.5021, 0.4887, 0.626], ["Ge", 0.9934, 0.7394, 0.6496], ["O", 0.6771, 0.3327, 0.9645], ["B", 0.4199, 0.8313, 0.7251], ["O", 0.0149, 0.5362, 0.9651], ["B", 0.6807, 0.1199, 0.6403], ["O", 0.2678, 0.0554, 0.6927], ["O", 0.5641, 0.8811, 0.8584], ["O", 0.3457, 0.1837, 0.6264], ["O", 0.6948, 0.14, 0.8628], ["O", 0.6207, 0.6013, 0.846], ["B", 0.5214, 0.4717, 0.8326], ["O", 0.0371, 0.2121, 0.9216], ["O", 0.1698, 0.3285, 0.9643], ["B", 0.6293, 0.2964, 0.9371], ["O", 0.5469, 0.0323, 0.6273], ["O", 0.1618, 0.3262, 0.6266], ["O", 0.2879, 0.1339, 0.8682], ["O", 0.2787, 0.2697, 0.9258], ["B", 0.1162, 0.5734, 0.9057], ["O", 0.5159, 0.0037, 0.9649], ["B", 0.3125, 0.3587, 0.7505], ["O", 0.0163, 0.3159, 0.8573], ["B", 0.1804, 0.8308, 0.7425], ["O", 0.1007, 0.451, 0.7811], ["O", 0.3328, 0.163, 0.9653], ["O", 0.2871, 0.0781, 0.7509], ["Ge", 0.3781, 0.1745, 0.7193], ["O", 0.9365, 0.5881, 0.6721], ["O", 0.8401, 0.6803, 0.9635], ["B", 0.7061, 0.594, 0.8238], ["O", 0.4732, 0.3409, 0.6786], ["O", 0.9146, 0.8004, 0.9182], ["O", 0.039, 0.5144, 0.6236], ["O", 0.3091, 0.8363, 0.7387], ["O", 0.6437, 0.823, 0.9658], ["O", 0.6578, 0.8239, 0.6263], ["B", 0.3214, 0.5917, 0.9367], ["O", 0.7391, 0.9966, 0.9208], ["B", 0.0443, 0.4549, 0.8549], ["B", 0.9547, 0.0332, 0.6514], ["O", 0.3972, 0.7115, 0.7105], ["O", 0.8086, 0.1637, 0.6253], ["O", 0.3497, 0.3249, 0.7241], ["O", 0.8504, 0.6655, 0.82], ["Ge", 0.6489, 0.1257, 0.7363], ["O", 0.8287, 0.1649, 0.9664], ["O", 0.6895, 0.1521, 0.669], ["O", 0.4411, 0.8173, 0.9199], ["O", 0.914, 0.7354, 0.8688], ["B", 0.2846, 0.1454, 0.7758], ["O", 0.0561, 0.5177, 0.8281], ["O", 0.7067, 0.2759, 0.9158], ["O", 0.3198, 0.6475, 0.964], ["O", 0.2914, 0.4726, 0.7518], ["O", 0.1511, 0.5742, 0.6673], ["O", 0.4875, 0.5624, 0.6932], ["B", 0.0857, 0.668, 0.9509], ["O", 0.927, 0.3614, 0.6766], ["O", 0.1123, 0.7984, 0.7692], ["O", 0.8429, 0.6833, 0.627], ["O", 0.4353, 0.5777, 0.9278], ["O", 0.8141, 0.007, 0.8565], ["O", 0.0543, 0.98, 0.8847], ["B", 0.818, 0.2105, 0.7905], ["B", 0.2431, 0.5268, 0.7732], ["B", 0.1631, 0.2721, 0.9373], ["O", 0.2647, 0.0738, 0.801], ["B", 0.4201, 0.7886, 0.856], ["O", 0.5999, 0.4775, 0.8077], ["B", 0.1404, 0.9244, 0.6958], ["B", 0.0015, 0.5053, 0.6724]]}, "definitions": "The barrier for holes is the channel's valence edge less the insulator's, and that for electrons is the insulator's conduction edge less the channel's. By our own rule, the glass's valence edge passes over one filled level for every 20 anions, which in oxides usually puts it 0.2 to 0.7 eV under the highest, and with nitrogen can put it further. Its conduction edge passes over up to as many empty levels that are spread over fewer than ten atoms.", "run_times": ["r²SCAN and HSE06 on the channel's crystal (8 atoms): 8 s on 16 vCPUs (Intel Xeon).", "melt, quench and vibrations of the glass with PET-MAD, 6 runs (130 atoms): 2,185 to 4,788 s each on 4 vCPUs (AMD EPYC, Intel Xeon).", "r²SCAN relaxation of the glass in the DFT code, 6 runs (130 atoms): 280 to 979 s each on 16 vCPUs (AMD EPYC, Intel Xeon).", "levels of the glass in the DFT code, once with HSE06 and twice with dielectric-dependent PBE0, 6 runs (130 atoms): 328 to 1,250 s each on 16 vCPUs (AMD EPYC, Intel Xeon).", "melt and quench of the insulator on the channel with PET-MAD, 10 runs (297 atoms): 1,166 to 2,501 s each on 16 vCPUs (AMD EPYC, Intel Xeon).", "r²SCAN relaxation of the stack in the DFT code, 10 runs (393 atoms): 218 to 578 s each on 16 vCPUs (AMD EPYC, Intel Xeon)."]}